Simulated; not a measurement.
{"material": "amorphous SiO₂/largely crystalline HfO₂ with an oxide layer of Ga, at 3.6×10¹⁴ cations/cm²", "family": "thinner and thicker dipole layers between amorphous silica and largely crystalline hafnia", "design": {"dopant": "Ga", "codopant": null, "share": 50, "cations": 4}, "added_cations_1e14_per_cm2": {"Ga": 3.63}, "method": "Learned potentials made this structure. NEP89 quenched the two films, and PET-MAD relaxed them, and then, with every mass set to 25 u, melted the middle of the stack at 5000 K, held it at 3200 K for 4.5 ps, cooled it to 1400 K in 9 ps and then to 100 K, and relaxed it. r²SCAN at 500 eV (PAW, Γ point, dipole correction) then relaxed it for up to 12 steps, towards 0.12 eV/Å. Atoms tagged 0 stayed where the potentials put them, and those tagged 2 moved as one body. The undoped stacks' and crystalline oxides' values were calculated beforehand in the DFT code, with the same PAW files. A threshold shift is the vacuum step of a blank, which is the same stack with a layer of HfO₂, less this stack's. The blank's layer has as many cations as this one. What HSE06 adds to the blank is taken from a blank with eight. No cell was tested for whether bonds still join the silica to the hafnia.", "check_against_measurements": "At this dose the method failed its check. With La, Al and Y, mean shifts from the blank were 0.165 V off, where predicting no shift gives 0.166, though the three came out in the measured order. From the stack with no layer, which wasn't the check's zero, they were 0.05 V off. The measured values were interpolated or scaled from other doses, and the other elements and quantities are unchecked at this one. No measured shift was compared for Ga.", "limits": "There is no silicon channel, gate metal or fixed charge, and the layer was put at the interface by hand. The potentials have no explicit long-range electrostatics. PET-MAD's energies favour large dipoles more than r²SCAN's do, so it probably exaggerates differences between layers. The slab's free faces can set its gap. The melt's height is fixed by an assumed volume for each oxide, which the added thickness mostly repeats.", "note": "This is one small glass. Its step scatters from glass to glass by 0.6 to 1.2 V, depending on the layer, so only the mean of many is a prediction. A state's shares are as the DFT code divides it among the atoms, and another division would give other shares.", "zero_of_the_shifts": "The blank only adds HfO₂ to HfO₂, which should shift nothing, yet its vacuum step lies 0.21 ± 0.05 V from that of the stack with no layer, for an unknown cause. So the zero of these shifts is unsure by about that much, and those from the blank were mostly more negative than the measured ones.", "threshold_shift_of_all_cells_V": {"mean": 0.1, "standard_error": 0.074, "cells": 126, "mean_from_the_stack_with_no_layer": 0.311}, "r2SCAN": {"vacuum_step_hafnia_less_silica_eV": -3.082, "slab_gap_eV": 3.321, "highest_filled_state_shares": {"O": 0.96, "Si": 0.02, "Hf": 0.01, "Ga": 0.01}, "lowest_empty_state_shares": {"O": 0.43, "Si": 0.0, "Hf": 0.57, "Ga": 0.0}, "threshold_shift_V": 1.414, "largest_force_left_eV_per_angstrom": 0.06, "dopants": {"Ga": {"effective_coordination_number": 3.83, "oxygen_bond_angstrom": 1.844, "share_of_its_oxygens_on_Si": 0.36, "share_of_its_oxygens_on_Hf": 0.64}}, "Si_O_Si_bridges": 43, "oxygens_on_one_Si": 10, "O_O_bonds": 0}, "structure_from_the_learned_potentials": {"cell_angstrom": [10.5, 10.5, 28.0], "elements": "O O O Si O O Si O O Si Si Si O O Si Si O Si O Si O Si Si Si O O Si O Si O O O Si Si O O Si O O Si O O Si O O O O O O O O O O Si O Si Si O O Si O O O O O O O O Si O O O O O O O Hf Hf Hf Hf Hf Hf O Hf O Hf O O O O Hf O Hf O O O Hf O O Hf O O O O O O Hf Hf O O O O Hf Hf O O O O O O O O O O Hf O O O O O Hf Hf Hf Hf O Hf O Hf O O O O O Hf O O O O Ga Ga O Ga O Ga", "tags": "1001000010000011101111011111001000101000010000101111001100011000011101012112222121111112122211222211221111112121212121112122212122112222121212211111111111", "positions_angstrom": [[1.266, 10.371, 13.247], [1.394, 6.51, 7.638], [8.62, 4.161, 5.381], [0.417, 6.62, 11.284], [8.257, 10.079, 8.921], [5.277, 7.773, 5.853], [3.845, 8.242, 6.421], [9.301, 0.424, 6.819], [5.395, 8.126, 10.442], [4.896, 7.31, 9.132], [1.675, 0.043, 9.007], [8.517, 4.153, 8.509], [9.757, 8.275, 7.552], [2.667, 0.768, 7.97], [8.313, 10.234, 10.551], [6.87, 2.485, 11.311], [5.489, 2.531, 12.181], [6.628, 7.547, 6.707], [4.176, 6.016, 9.815], [2.512, 0.116, 12.175], [4.106, 1.849, 10.072], [6.569, 7.827, 11.542], [4.367, 3.67, 6.424], [4.761, 8.965, 13.717], [9.792, 10.367, 11.155], [9.796, 5.526, 11.764], [8.276, 5.159, 11.37], [0.465, 7.788, 12.369], [2.022, 5.938, 6.256], [6.277, 7.185, 8.274], [7.761, 8.845, 11.189], [3.202, 4.806, 6.289], [3.911, 0.792, 6.959], [8.727, 9.536, 7.47], [6.457, 2.826, 9.758], [3.847, 7.892, 8.025], [9.692, 5.081, 15.622], [3.892, 2.138, 6.001], [4.679, 3.568, 8.013], [0.535, 7.675, 8.359], [0.061, 2.708, 6.55], [7.826, 3.671, 11.896], [7.195, 4.681, 6.051], [7.486, 8.92, 6.639], [1.434, 8.998, 8.603], [0.747, 5.16, 5.539], [10.352, 3.76, 14.996], [3.81, 9.864, 6.178], [0.009, 7.136, 9.79], [7.465, 0.985, 11.183], [5.971, 8.202, 12.984], [2.989, 1.639, 12.424], [7.202, 4.192, 7.589], [10.064, 4.243, 6.201], [7.187, 6.328, 11.685], [3.447, 5.555, 11.22], [5.148, 2.332, 8.942], [7.341, 6.294, 5.99], [0.371, 0.977, 8.805], [3.989, 2.522, 11.54], [2.125, 10.444, 10.599], [2.702, 7.331, 5.666], [9.688, 4.899, 7.652], [8.979, 2.593, 8.626], [5.714, 4.137, 5.573], [1.904, 6.015, 11.178], [3.356, 3.95, 11.268], [8.263, 5.037, 9.776], [9.943, 1.676, 7.674], [4.258, 5.973, 12.54], [5.21, 1.019, 7.955], [3.731, 9.651, 12.667], [9.977, 0.891, 22.619], [3.186, 10.033, 16.146], [5.343, 1.9, 16.753], [1.228, 3.284, 20.603], [2.98, 4.701, 21.084], [1.228, 2.039, 22.191], [8.234, 7.283, 22.194], [6.85, 2.912, 15.67], [6.48, 4.702, 21.084], [1.356, 0.227, 15.459], [3.959, 7.786, 14.561], [8.445, 3.611, 18.412], [0.372, 5.792, 16.552], [8.545, 7.499, 18.709], [5.507, 9.927, 14.782], [8.239, 8.533, 20.611], [4.618, 8.612, 17.647], [1.229, 5.812, 20.804], [9.98, 9.948, 21.097], [1.231, 8.533, 20.611], [1.431, 2.058, 18.638], [9.82, 5.28, 18.978], [9.984, 8.58, 22.573], [2.979, 8.582, 22.567], [8.229, 2.036, 22.189], [2.977, 3.334, 22.559], [1.504, 3.638, 17.475], [5.228, 2.095, 18.799], [9.978, 3.332, 22.564], [4.728, 0.563, 20.8], [9.844, 2.126, 18.838], [8.968, 7.793, 16.914], [7.912, 2.083, 17.296], [0.902, 0.53, 17.532], [4.4, 5.65, 14.52], [5.448, 10.249, 16.777], [4.731, 5.816, 20.796], [2.738, 4.82, 14.836], [6.477, 3.333, 22.555], [2.328, 7.29, 18.088], [2.977, 9.95, 21.093], [9.241, 0.47, 17.612], [2.984, 6.139, 22.612], [2.139, 1.93, 15.256], [8.231, 0.56, 20.805], [9.801, 0.483, 15.67], [9.032, 9.117, 14.009], [4.342, 6.26, 16.613], [2.979, 0.893, 22.615], [7.436, 1.62, 14.388], [1.227, 0.561, 20.806], [4.726, 3.289, 20.6], [6.479, 9.95, 21.092], [9.508, 9.484, 18.926], [6.481, 6.139, 22.611], [6.655, 6.922, 18.699], [8.235, 3.284, 20.603], [8.232, 5.812, 20.8], [2.902, 8.089, 16.311], [4.628, 6.752, 18.461], [4.728, 2.039, 22.185], [4.732, 7.286, 22.19], [9.98, 6.138, 22.616], [9.981, 4.699, 21.088], [6.126, 0.336, 18.815], [1.231, 7.284, 22.195], [7.474, 10.095, 16.569], [6.482, 8.581, 22.564], [3.326, 1.585, 18.868], [4.73, 8.538, 20.608], [6.477, 0.893, 22.613], [1.33, 5.564, 18.27], [6.485, 3.857, 18.884], [5.843, 4.351, 14.844], [3.172, 5.066, 19.046], [1.049, 8.516, 15.562], [9.807, 7.849, 15.258], [8.134, 0.01, 14.847], [8.384, 4.49, 16.524], [1.595, 3.601, 15.459], [9.264, 6.245, 14.61], [10.251, 9.4, 12.59]]}, "structure_after_r2SCAN": {"cell_angstrom": [10.5, 10.5, 28.0], "elements": "O O O Si O O Si O O Si Si Si O O Si Si O Si O Si O Si Si Si O O Si O Si O O O Si Si O O Si O O Si O O Si O O O O O O O O O O Si O Si Si O O Si O O O O O O O O Si O O O O O O O Hf Hf Hf Hf Hf Hf O Hf O Hf O O O O Hf O Hf O O O Hf O O Hf O O O O O O Hf Hf O O O O Hf Hf O O O O O O O O O O Hf O O O O O Hf Hf Hf Hf O Hf O Hf O O O O O Hf O O O O Ga Ga O Ga O Ga", "tags": "1001000010000011101111011111001000101000010000101111001100011000011101012112222121111112122211222211221111112121212121112122212122112222121212211111111111", "positions_angstrom": [[1.258, 10.467, 13.196], [1.394, 6.51, 7.638], [8.62, 4.161, 5.381], [0.382, 6.644, 11.287], [8.257, 10.079, 8.921], [5.277, 7.773, 5.853], [3.845, 8.242, 6.421], [9.301, 0.424, 6.819], [5.395, 8.137, 10.439], [4.896, 7.31, 9.132], [1.675, 0.043, 9.007], [8.517, 4.153, 8.509], [9.757, 8.275, 7.552], [2.667, 0.768, 7.97], [8.332, 10.222, 10.534], [6.886, 2.456, 11.318], [5.502, 2.46, 12.181], [6.628, 7.547, 6.707], [4.155, 6.025, 9.796], [2.506, 0.218, 12.129], [4.053, 1.954, 10.063], [6.574, 7.846, 11.53], [4.367, 3.67, 6.424], [4.78, 9.137, 13.617], [9.83, 10.369, 11.08], [9.755, 5.561, 11.778], [8.244, 5.173, 11.364], [0.451, 7.819, 12.381], [2.022, 5.938, 6.256], [6.277, 7.185, 8.274], [7.8, 8.82, 11.161], [3.202, 4.806, 6.289], [3.911, 0.792, 6.959], [8.727, 9.536, 7.47], [6.469, 2.771, 9.765], [3.847, 7.892, 8.025], [9.496, 5.359, 15.421], [3.892, 2.138, 6.001], [4.679, 3.568, 8.013], [0.535, 7.675, 8.359], [0.061, 2.708, 6.55], [7.806, 3.68, 11.895], [7.195, 4.681, 6.051], [7.486, 8.92, 6.639], [1.434, 8.998, 8.603], [0.747, 5.16, 5.539], [10.182, 4.067, 14.771], [3.81, 9.864, 6.178], [-0.011, 7.156, 9.794], [7.503, 0.96, 11.225], [5.999, 8.321, 12.967], [2.946, 1.739, 12.408], [7.202, 4.192, 7.589], [10.064, 4.243, 6.201], [7.139, 6.329, 11.693], [3.42, 5.65, 11.209], [5.148, 2.332, 8.942], [7.341, 6.294, 5.99], [0.371, 0.977, 8.805], [4.008, 2.58, 11.55], [2.124, 10.482, 10.583], [2.702, 7.331, 5.666], [9.688, 4.899, 7.652], [8.979, 2.593, 8.626], [5.714, 4.137, 5.573], [1.851, 5.997, 11.161], [3.479, 4.062, 11.43], [8.245, 5.038, 9.776], [9.943, 1.676, 7.674], [4.179, 6.276, 12.477], [5.21, 1.019, 7.955], [3.769, 9.785, 12.546], [9.774, 1.308, 22.464], [3.052, 10.342, 16.003], [5.152, 2.167, 16.612], [1.025, 3.702, 20.448], [2.777, 5.119, 20.929], [1.025, 2.456, 22.036], [8.031, 7.701, 22.039], [6.694, 3.143, 15.513], [6.277, 5.12, 20.929], [1.211, 0.529, 15.325], [3.911, 8.041, 14.494], [8.244, 3.966, 18.26], [0.167, 6.097, 16.354], [8.335, 7.879, 18.589], [5.478, 10.148, 14.671], [8.036, 8.95, 20.457], [4.471, 8.891, 17.487], [1.026, 6.229, 20.649], [9.778, 10.365, 20.942], [1.028, 8.951, 20.456], [1.24, 2.429, 18.492], [9.632, 5.637, 18.821], [9.781, 8.997, 22.418], [2.776, 8.999, 22.412], [8.026, 2.454, 22.034], [2.774, 3.751, 22.404], [1.331, 3.976, 17.284], [5.037, 2.442, 18.633], [9.775, 3.75, 22.409], [4.526, 0.981, 20.645], [9.663, 2.512, 18.689], [8.826, 8.067, 16.813], [7.669, 2.399, 17.229], [0.744, 0.894, 17.404], [4.27, 5.903, 14.431], [5.302, 10.532, 16.645], [4.528, 6.233, 20.641], [2.553, 5.171, 14.707], [6.274, 3.75, 22.4], [2.173, 7.589, 17.91], [2.774, 10.367, 20.938], [9.076, 0.839, 17.463], [2.781, 6.556, 22.457], [1.958, 2.239, 15.088], [8.028, 0.977, 20.65], [9.656, 0.805, 15.53], [8.972, 9.349, 13.922], [4.215, 6.491, 16.504], [2.776, 1.311, 22.46], [7.31, 1.837, 14.282], [1.024, 0.979, 20.651], [4.524, 3.707, 20.446], [6.276, 10.368, 20.938], [9.334, 9.873, 18.785], [6.278, 6.557, 22.456], [6.47, 7.261, 18.592], [8.032, 3.701, 20.448], [8.029, 6.23, 20.645], [2.77, 8.4, 16.152], [4.437, 7.04, 18.316], [4.525, 2.456, 22.03], [4.529, 7.703, 22.036], [9.777, 6.555, 22.462], [9.778, 5.116, 20.934], [5.919, 0.658, 18.691], [1.028, 7.702, 22.04], [7.355, 10.388, 16.477], [6.279, 8.999, 22.409], [3.13, 1.959, 18.757], [4.527, 8.955, 20.453], [6.274, 1.31, 22.458], [1.128, 5.892, 18.069], [6.276, 4.224, 18.73], [5.669, 4.558, 14.707], [2.962, 5.391, 18.902], [0.9, 8.802, 15.478], [9.683, 8.08, 15.174], [8.012, 0.223, 14.714], [8.225, 4.73, 16.336], [1.417, 3.913, 15.256], [9.008, 6.542, 14.469], [10.26, 9.45, 12.536]]}, "run_times": ["melt and quench of 2 cells with the learned potential PET-MAD, 64 runs (154 atoms): 1,950 to 4,652 s each on 4 vCPUs (AMD EPYC, Intel Xeon).", "r²SCAN relaxation, 128 runs (154 atoms): 86 to 663 s each on 16 vCPUs (AMD EPYC, Intel Xeon).", "HSE06 single point, 4 runs (154 atoms): 330 to 685 s each on 16 vCPUs (AMD EPYC, Intel Xeon)."]}